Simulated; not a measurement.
{"formula": "Ta2Al", "space_group": "P4_2/mnm", "property": "lattice thermal conductivity", "of": {"temperature_K": 600}, "method": {"name": "the phonons' Boltzmann equation with three-phonon, four-phonon and isotope scattering but none by electrons, and wave-like tunnelling between branches, on forces from r²SCAN", "program": "The DFT code, phono3py 4.13 and FourPhonon 1.3, with our own scripts for the force constants", "known_error": "In our test on six metals, against the lattice's part in published calculations that have the electrons' scattering, three came within 15% and three were about 2 to 4 times too high, and four carbides and nitrides that we checked for their high values were 4 to 9 times too high."}, "notes": ["The conductivity is a mean over directions, for the perfect lattice as it is at 0 K, whether or not that survives to this temperature.", "The force constants were fitted to the forces in 48 randomly displaced supercells, without the long-range forces of Born charges, which need a gap.", "In r²SCAN the crystal has no gap, or one of under 0.1 eV. Heat that electrons carry, which is most of a good metal's, is left out, and so is their scattering of phonons. In our test, InAs, InSb and black phosphorus, whose calculated gaps are under 0.1 eV, came within 13% of their measured conductivities. Cu, TiC and θ-TaN came within 15% of the lattice's part in published calculations that have that scattering, but W was 4 times as high. Al was about 2 to 3.5 times as high as published even without it. TiN, HfN, TaC and NbC, which were checked for their high values, were 4 to 9 times as high as published lattice parts.", "The strongest bonds set the cubic forces' share, which says little of a loosely held atom.", "The carriers' medians are weighted by the heat that each mode carries, and that of the free path needn't be the product of the other two. These medians follow whichever modes still carry the heat, so more scattering can raise them.", "Branches are counted from the lowest at each wavevector.", "The phonons' mesh has 175 wavevectors, and a listed mode's share of the heat is that of all its equivalent wavevectors together. The modes nearest Γ also stand for the longer waves that the mesh misses, so their shares, and those of the lowest frequencies, depend on the mesh.", "Tunnelling between branches is in the conductivity, and is left out of the shares of the heat and of the medians.", "The grains' walls are taken to scatter every phonon. The values by axis within one grain have the bulk crystal's tunnelling.", "An element's sites are numbered in the order in which the structure lists them.", "The heat capacity and the diffusivity too are the vibrations' alone.", "The supercells' electrons are smeared by 0.2 eV, which weakens any anomaly that comes from the Fermi surface.", "Wavevectors q are in the reciprocal axes of the conventional cell.", "The values leave out spin–orbit coupling."], "caution": "Some of these results are doubtful; see the notes after them.", "structure": {"cell": {"a": 9.904, "c": 5.188}, "sites": [["Ta", "4f", 0.3979, 0.3979, 0], ["Ta", "8i", 0.1291, 0.4644, 0], ["Ta", "8j", 0.1814, 0.1814, 0.2518], ["Al", "2a", 0, 0, 0], ["Al", "8i", 0.0664, 0.7377, 0]], "relaxed_in": "r²SCAN", "starting_structure": "a calculated one from the Materials Project"}, "values": {"conductivity_W_per_m_K": 9.9, "conductivity_by_axis_W_per_m_K": {"a": 7.4, "b": 7.4, "c": 15}, "isotopically_pure_conductivity_W_per_m_K": 9.9, "conductivity_in_100_nm_grains_W_per_m_K": 6.2, "conductivity_by_axis_within_one_100_nm_grain_W_per_m_K": {"a": 4.3, "b": 4.3, "c": 9.9}, "frequency_below_which_heat_is_carried_in_100_nm_grains_cm-1": {"50%": 80, "90%": 161}, "percent_of_heat_by_the_lowest_three_branches_in_100_nm_grains": 42, "lattice_thermal_diffusivity_mm2_per_s": 4.1, "isochoric_heat_capacity_MJ_per_m3_K": 2.39, "heat_carriers": {"median_free_path_nm": 57, "median_speed_km_per_s": 2.4, "median_lifetime_ps": 24, "percent_of_heat_capacity_that_carries_half_the_heat": 1.8}, "frequency_below_which_heat_is_carried_cm-1": {"50%": 72, "90%": 125}, "percent_of_heat_by_frequency_cm-1": {"0 to 20": 3, "20 to 40": 10, "40 to 60": 23, "60 to 80": 26, "80 to 100": 22, "100 to 120": 5, "120 to 140": 3, "140 to 160": 1, "160 to 180": 2, "over 180": 5}, "percent_of_heat_by_branch": {"1": 14, "2": 17, "3": 21, "4": 6, "5": 7, "6": 5, "7 to 90": 30}, "modes_that_carry_the_most_heat": [{"branch": 3, "at": "q = (1/5, 0, 1/7)", "equivalent_wavevectors": 8, "frequency_cm-1": 55, "speed_km_per_s": 4.5, "lifetime_ps": 37, "percent_of_heat": 5.1}, {"branch": 3, "at": "q = (1/5, 1/5, 1/7)", "equivalent_wavevectors": 8, "frequency_cm-1": 63, "speed_km_per_s": 4.3, "lifetime_ps": 37, "percent_of_heat": 3.8}, {"branch": 3, "at": "q = (1/5, 1/5, 0)", "equivalent_wavevectors": 4, "frequency_cm-1": 47, "speed_km_per_s": 4.7, "lifetime_ps": 46, "percent_of_heat": 2.8}, {"branch": 5, "at": "q = (2/5, 0, 1/7)", "equivalent_wavevectors": 8, "frequency_cm-1": 76, "speed_km_per_s": 3.8, "lifetime_ps": 38, "percent_of_heat": 2.7}, {"branch": 3, "at": "q = (0, 0, 1/7)", "equivalent_wavevectors": 2, "frequency_cm-1": 46, "speed_km_per_s": 4.9, "lifetime_ps": 41, "percent_of_heat": 2.2}, {"branch": 6, "at": "q = (2/5, 1/5, 0)", "equivalent_wavevectors": 8, "frequency_cm-1": 73, "speed_km_per_s": 4.2, "lifetime_ps": 24, "percent_of_heat": 1.9}, {"branch": 2, "at": "q = (1/5, 0, 0)", "equivalent_wavevectors": 4, "frequency_cm-1": 20, "speed_km_per_s": 2.9, "lifetime_ps": 72, "percent_of_heat": 1.8}, {"branch": 5, "at": "q = (2/5, 0, 0)", "equivalent_wavevectors": 4, "frequency_cm-1": 67, "speed_km_per_s": 4.3, "lifetime_ps": 38, "percent_of_heat": 1.7}], "heat_capacity_weighted_anharmonic_linewidth_percent_of_frequency": 0.84, "cubic_forces_at_classical_thermal_displacements_percent_of_harmonic": 15, "four_phonon_percent_of_heat_carrying_phonons_scattering": 14, "tunnelling_percent_of_conductivity": 2}, "ground_state": {"method": "r²SCAN", "program": "dft", "energy_above_hull_meV_per_atom": 0, "magnetic_order": "none"}, "notes_on_the_results": {"notes": ["Its phonons live so long that scattering by electrons, which is left out, may well dominate. So the conductivity may be several times too high, and fall too fast with temperature.", "The conductivity would be 22% higher without four-phonon scattering, and 3% lower in the relaxation-time approximation.", "Our own correction for the longest sound waves, which phono3py's mesh samples poorly, gives 10% of the conductivity.", "By the fitted force constants, the lowest optical mode at Γ is 72 cm⁻¹, moving the atoms mostly along c, with 97% of its kinetic energy on Ta (71% on Ta3 and 20% on Ta2); and the lowest mode of the waves that double the cell, at X, is 44 cm⁻¹, moving the atoms mostly along c, with 94% of its kinetic energy on Ta (38% on Ta3 and 36% on Ta2).", "A separate calculation of its harmonic spectrum, by frozen waves, found no imaginary mode at its own wavevectors.", "The remaining notes are on the crystal's structure and ground state.", "Learned potentials relaxed some other structures of this formula and put them higher, and DFT didn't calculate them, so one may still be lower."]}, "run_times": {"this_property": ["Drawing of randomly displaced supercells: 4 s on 4 vCPUs (AMD EPYC).", "r²SCAN single point, 52 runs: from 59 s (90 atoms, 18 k-points) to 7.2 min (150 atoms, 32 k-points) on 16 vCPUs (AMD EPYC), summing to 2.2 h.", "phono3py and FourPhonon, phonon Boltzmann transport with three-phonon scattering and randomly sampled four-phonon processes, after a fit of force constants to given forces (30 atoms, 175 three-phonon q-points): 6.8 min on 16 vCPUs (Intel Xeon).", "Together these used 36 vCPU-hours."]}}